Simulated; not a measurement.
{"formula": "MgV4O10·4H2O", "space_group": "P-1", "property": "refractive index and optical absorption", "method": {"name": "r²SCAN+U by independent particles, moved to HSE06's gap, without excitons, local fields, phonons or spin–orbit coupling", "program": "dft", "known_error": "We have no test on magnets, and in our tests on 54 other crystals with direct gaps over 1.2 eV, it missed the refractive index measured below the gap by 3% on average."}, "notes": ["In a magnet one shift for all transitions is crude, and those within an ion's own shell, which colour many such crystals, are missing.", "The onsets share the error of HSE06's gap. In our tests on seven magnetic oxides of Ti or V, HSE06's gap was 0.9 to 2.2 eV wider than the measured one.", "Coordinates of k are in the reciprocal axes of the conventional cell.", "The remaining notes are on the crystal's structure and ground state.", "r²SCAN+U can choose the wrong magnetic order, or give one to a crystal that really has none.", "A U can give moments to a compound with one d electron that really has none, as it does the metal SrVO₃, and VO₂, whose ions really pair."], "caution": "The crystal's structure or ground state is in some doubt; see the notes after the results.", "structure": {"cell": {"a": 6.292, "b": 6.467, "c": 7.958, "alpha": 85.46, "beta": 67.28, "gamma": 78.93}, "sites": [["Mg", "1a", 0, 0, 0], ["V", "2i", 0.226, 0.3388, 0.3994], ["V", "2i", 0.2756, 0.8202, 0.5328], ["O", "2i", 0.1146, 0.6279, 0.51], ["O", "2i", 0.1415, 0.282, 0.9177], ["O", "2i", 0.1735, 0.8914, 0.7448], ["O", "2i", 0.2497, 0.0331, 0.3949], ["O", "2i", 0.2777, 0.8701, 0.0687], ["O", "2i", 0.3423, 0.3857, 0.1847], ["O", "2i", 0.4324, 0.2899, 0.5314], ["H", "2i", 0.1889, 0.3562, 0.9948], ["H", "2i", 0.2498, 0.2948, 0.7928], ["H", "2i", 0.3059, 0.9236, 0.1674], ["H", "2i", 0.415, 0.7735, -0.0062]], "relaxed_in": "r²SCAN+U (U = 1 eV on V)", "starting_structure": "a calculated one from the Materials Project"}, "values": {"refractive_index_at_long_wavelengths": 1.84, "electronic_permittivity": 3.39, "refractive_index_at_589_nm": 1.9, "refractive_index_at_589_nm_by_polarisation": {"at 39° from a": 1.82, "at 51° from a": 1.89, "at 27° from c": 1.97}, "birefringence_at_long_wavelengths": 0.146, "birefringence_at_589_nm": 0.144, "abbe_number": 19, "onset_of_direct_absorption_at_1_per_μm_eV": 3.33, "onset_above_band_gap_eV": 0.15, "onset_of_direct_absorption_at_10_per_μm_eV": 3.49, "direct_absorption_at_589_nm_per_μm": 0, "efficiency_of_an_ideal_solar_cell_0.5_μm_thick_by_direct_absorption_percent": 1.9}, "ground_state": {"method": "r²SCAN+U", "program": "dft", "energy_above_hull_meV_per_atom": 0, "magnetic_order": "ferromagnetic", "kind_of_order_is_decided_in_this_method": false}, "notes_on_the_results": {"notes": ["Every transition is moved up by 1.39 eV, which makes the least direct gap 3.33 eV, as in HSE06. The band gap in HSE06 is 3.18 eV, and without phonons nothing is absorbed between the two.", "The transition across r²SCAN+U's least direct gap, at a point near k = (0.17, 0.17, 0.17), is weak: its Kane energy 2|p|²/m is 0.03 eV, as a mean over polarisations. No transition at that point up to 3.0 eV higher has a mean Kane energy of 1 eV.", "Some polarisation reaches 1 per μm at 3.33 eV, and at 5.18 eV all of them do, a spread of 1.85 eV. The first polarisation lies at 29° from b and the last at 37° from c, 78° apart.", "Up to 10 eV, the mean ε₂, smoothed, has peaks of 0.98 at 3.9 eV, 3.4 at 5.9 eV and 3.9 at 8.9 eV.", "Sunlight (AM1.5G) offers 1.1 mA/cm² above the band gap of 3.18 eV, of which a film 500 nm thick on a mirror, with no reflection at its front, absorbs 0.7 by direct transitions. With only the radiative loss of a perfect absorber with that gap, a film's efficiency would be 1.9%.", "The remaining notes are on the crystal's structure and ground state.", "The magnetic order is undecided, since the lowest states are too close to rank with confidence.", "The gap depends on the order: in r²SCAN+U and on the same k-points, another state, with opposed spins and no net moment, has a gap that is 0.21 eV wider."]}, "run_times": {"this_property": ["HSE06 single point with band energies (27 atoms, 36 k-points, bands at 8 k-points, spin-polarised): 67 s on 16 vCPUs (AMD EPYC).", "r²SCAN+U single point with independent-particle optics, 2 runs (27 atoms, 180 k-points, spin-polarised): 93 s (1 k-point for the optics, 57 empty bands) and 15 min (89 empty bands) on 16 vCPUs (AMD EPYC).", "Together these used 4.6 vCPU-hours."]}}